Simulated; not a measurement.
{"formula": "Ag4FeF8", "space_group": "C2/m", "property": "Bader charges", "method": {"name": "r²SCAN+U (U = 2.5 eV on Fe), with Bader's analysis of the density", "program": "our DFT code", "known_error": "In our tests on over 100 crystals, our DFT code's and VASP's mean charges of an element differed by 0.01 e in the median, and by about 0.3 e at most, in perchlorates, where our DFT code's match a calculation with all the electrons."}, "notes": ["Sites are numbered by element in the order of the structure's list, and are given only where an element's atoms differ by 0.05 e or more.", "A Bader charge is not an oxidation state: in a salt it's usually smaller, and in an alloy it also counts how the atoms share the space.", "Our own script averages the atoms' charges, and gives any maximum of the density on a bond between two like atoms of a non-metal or metalloid to those atoms.", "Electrons between the atoms, as in an electride, count as an atom's unless the density has a maximum there.", "The remaining notes are on the crystal's structure and ground state.", "r²SCAN+U can choose the wrong magnetic order, or give one to a crystal that really has none."], "caution": "The crystal's structure or ground state is in some doubt; see the notes after the results.", "structure": {"cell": {"a": 11.165, "b": 7.094, "c": 6.591, "beta": 124.68}, "sites": [["Ag", "4e", 0.25, 0.25, 0], ["Ag", "4f", 0.25, 0.25, 0.5], ["Fe", "2a", 0, 0, 0], ["F", "4i", 0.2145, 0, 0.2093], ["F", "4i", 0.2551, 0, 0.709], ["F", "8j", 0.0032, 0.1937, 0.7973]], "relaxed_in": "r²SCAN+U (U = 2.5 eV on Fe)", "starting_structure": "a calculated one from the Alexandria database"}, "values": {"mean_charges_e": {"Ag": 0.92, "Fe": 2.11, "F": -0.72}, "charges_of_unlike_sites_e": {"Ag1": 0.85, "Ag2": 0.98, "F1": -0.76, "F2": -0.69, "F3": -0.72}, "mean_basin_volumes_Å3": {"Ag": 19.0, "Fe": 7.1, "F": 14.5}}, "ground_state": {"method": "r²SCAN+U", "program": "our DFT code", "energy_above_hull_meV_per_atom": 81, "magnetic_order": "ferromagnetic", "kind_of_order_is_decided_in_this_method": false}, "notes_on_the_results": {"notes": ["The basins leave out 7% of the cell, where the density is under 0.001 electrons per bohr³.", "The remaining notes are on the crystal's structure and ground state.", "The magnetic order is undecided, since the lowest states are too close to rank with confidence.", "The ground state's Fermi level lies about 0.5 eV below a gap of about 1.3 eV, with 1 hole between them for every 13 atoms.", "The crystal comes out as a metal with its U, which suits insulators: a U favours moments, and an order of charges or orbitals that would open a gap can be missed."]}, "run_times": {"this_property": ["Our DFT code, r²SCAN+U single point with Bader charges (13 atoms, 480 k-points, spin-polarised): 68 s on 16 vCPUs (AMD EPYC)."]}}